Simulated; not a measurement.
{"formula": "CaCoF5", "space_group": "C2/c", "property": "band gap", "method": {"name": "HSE06, without phonons or spin–orbit coupling", "program": "dft", "known_error": "In our tests on 44 magnetic insulators of 3d metals, HSE06 missed the measured gap, mostly an edge of absorption, by 0.7 eV on average, and was usually too wide."}, "notes": ["Whether the gap is direct is judged in the zone of the magnetic cell, which is twice as large as the crystal's primitive cell and folds its bands.", "Excitations within a partly filled d shell can absorb light far below this gap.", "The remaining notes are on the crystal's structure and ground state.", "r²SCAN+U can choose the wrong magnetic order, or give one to a crystal that really has none."], "structure": {"cell": {"a": 8.965, "b": 6.466, "c": 7.583, "beta": 115.08}, "sites": [["Ca", "4e", 0, 0.4538, 0.25], ["Co", "4a", 0, 0, 0], ["F", "4e", 0, 0.0823, 0.25], ["F", "8f", 0.0125, 0.2984, 0.9704], ["F", "8f", 0.2244, 0.0206, 0.6161]], "relaxed_in": "r²SCAN+U (U = 2.3 eV on Co)", "starting_structure": "a calculated one from the Materials Project"}, "values": {"band_gap_eV": 4.37, "gap_type": "direct", "least_direct_gap_eV": 4.37, "sizes_of_the_largest_moments_within_atomic_spheres_μB": {"Co": 3.17, "F": 0.15}}, "ground_state": {"method": "r²SCAN+U", "program": "dft", "energy_above_hull_meV_per_atom": 0, "band_gap_eV": 2.68, "magnetic_order": "antiferromagnetic"}, "run_times": {"this_property": ["HSE06 single point with band energies (28 atoms, 24 k-points, bands at 6 k-points, spin-polarised): 2.0 min on 16 vCPUs (AMD EPYC)."]}}